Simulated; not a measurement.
{"material": "amorphous Hf₅₄Mg₃₈Sr₈ oxynitride with 6% N", "nominal_atomic_percent": {"Hf": 21.64, "Mg": 15.23, "N": 3.6, "O": 56.33, "Sr": 3.21}, "how_its_cells_were_made": "The learned potential PET-MAD-S 1.6 cooled 6 melts of about 101 atoms (starting temperature 4300 to 4500 K) at 94 to 99 K/ps, with its pressure corrected to DFT's, to 45% of their starting temperature, and then to 300 K in a few ps. VASP, in r²SCAN+rVV10 without spin, then relaxed each glass's atoms and volume at 0 K. Springs kept the hot anions from pairing. So fast a quench leaves more disorder than a real glass has, and the composition may really crystallise or unmix.", "cell": "Number 1 of 6. One cell's values scatter about the glass's.", "atoms_in_the_cell": {"Hf": 22, "Mg": 15, "N": 4, "O": 56, "Sr": 3}, "structure": {"method": "A learned potential's quench, last relaxed in r²SCAN+rVV10 by our DFT code.", "cubic_cell_side_angstrom": 10.738, "positions_angstrom": {"Hf": [[3.79, 1.83, 8.98], [8.34, 4.43, 10.46], [6.47, 10.37, 8.91], [7.01, 9.07, 5.66], [4.22, 4.2, 4.27], [10.59, 6.29, 7.53], [2.49, 7.1, 2.35], [1.74, 2.26, 4.1], [7.51, 8.36, 1.05], [7.14, 3.1, 3.56], [7.69, 5.4, 5.71], [10.69, 10.32, 1.71], [6.28, 1.83, 6.43], [4.96, 7.15, 6.89], [2.33, 10.11, 3.31], [1.66, 10.07, 9.39], [3.92, 10.21, 6.49], [10.48, 2.78, 1.61], [2.85, 4.52, 7.18], [2.68, 7.15, 9.36], [9.4, 0.97, 9.21], [4.54, 9.63, 0.58]], "Mg": [[9.28, 2.89, 6.41], [5.55, 0.41, 3.27], [0.96, 1.46, 7.21], [5.89, 2.59, 0.5], [0.09, 5.01, 4.5], [9.61, 0.62, 4.49], [8.08, 5.5, 2.4], [7.42, 7.36, 8.79], [5.99, 4.39, 8.1], [7.71, 0.64, 1.2], [2.7, 2.17, 1.1], [0.63, 3.74, 9.25], [9.94, 9.12, 7.05], [2.08, 7.3, 5.57], [5.39, 7.12, 3.31]], "N": [[6.27, 8.79, 7.49], [5.06, 0.66, 7.72], [3.42, 8.95, 9.77], [1.34, 1.13, 2.37]], "O": [[5.48, 2.53, 4.63], [6.88, 4.19, 1.65], [9.32, 1.02, 2.33], [6.21, 4.92, 4.31], [0.25, 9.98, 3.75], [1.07, 3.16, 0.31], [3.26, 8.27, 6.96], [2.8, 3.35, 5.47], [2.5, 0.25, 7.75], [4.04, 5.64, 5.84], [2.86, 0.4, 4.99], [6.56, 3.88, 9.81], [0.8, 6.43, 3.17], [2.79, 8.28, 4.03], [6.5, 1.76, 2.22], [1.52, 5.47, 8.54], [6.19, 8.67, 10.23], [8.68, 4.54, 4.0], [4.48, 7.9, 1.66], [8.15, 10.4, 10.24], [5.4, 7.92, 5.07], [9.78, 5.08, 9.24], [3.96, 10.67, 2.27], [0.46, 3.55, 3.33], [10.69, 10.59, 8.05], [7.31, 3.56, 6.79], [7.84, 6.52, 10.66], [9.56, 4.68, 1.35], [4.16, 5.91, 8.5], [6.62, 9.87, 2.0], [5.56, 0.67, 10.43], [9.61, 4.98, 6.31], [6.66, 6.06, 7.43], [1.39, 5.47, 6.04], [0.17, 1.86, 5.47], [4.09, 3.06, 10.6], [0.29, 7.79, 6.18], [7.75, 0.89, 7.86], [3.92, 5.75, 2.96], [7.97, 7.28, 5.3], [8.92, 2.4, 0.01], [2.14, 2.86, 8.21], [5.75, 10.68, 5.23], [1.61, 8.96, 1.62], [0.13, 0.22, 10.55], [4.66, 3.2, 7.46], [7.22, 7.17, 2.59], [2.41, 6.38, 0.42], [0.93, 8.07, 9.15], [3.32, 3.03, 2.91], [10.19, 2.5, 8.15], [8.84, 9.85, 5.54], [2.79, 0.72, 10.38], [9.45, 8.66, 1.5], [9.18, 7.62, 8.08], [8.04, 1.88, 4.96]], "Sr": [[4.86, 5.38, 0.52], [10.58, 6.76, 0.31], [9.82, 7.99, 4.0]]}}, "density": {"method": "The volume that VASP's r²SCAN+rVV10 gave after the learned potential's quench.", "known_error": "It was 4% from the measured density (root mean square) in 45 oxide glasses and dense films.", "g_per_cm3": 7.38}, "thermal_conductivity": {"method": "Calculated by the harmonic theory of Allen and Feldman, in r²SCAN+rVV10 without spin, by our plane-wave PAW DFT code. That relaxed the cell's atoms again at its volume, to 0.003 eV/Å, and found its force constants by perturbation theory, at 500 eV and Γ. They were interpolated to 4×4×4 wavevectors, with the long-ranged forces of the Born charges. A mode's diffusivity sums its couplings to the others by the heat flux, and we gave that sum's delta function a Gaussian's standard deviation of 1.2 meV, which is four spacings of the lower half of the modes. The modes have Bose–Einstein statistics, and the structure is frozen at every temperature. Anharmonicity, the long free paths of sound waves, any electrons' heat and a film's interfaces are left out.", "known_error": "It usually reads low, and it failed its check on films. For about 55 bulk oxide glasses at room temperature, it gave a median 0.8 of the measured value, and 0.65 to 1.1 for eight in ten. About a quarter of those were measured as diffusivities, which we multiplied by our own heat capacities. For 19 oxide and nitride films the median was 0.8 too, but that range was 0.5 to 1.6, and it predicted the changes between one laboratory's films no better than assuming none. In–Zn and In–Ga–Zn oxides read 0.45 to 0.75, and no oxide of Hf or Zr could be checked. Other temperatures are nearly unchecked, and the cold values can be much lower still, as Si₃N₄'s was at 100 K.", "at_300_k_w_per_m_k": 0.847, "along_x_y_and_z_at_300_k_w_per_m_k": [0.857, 0.875, 0.811], "by_temperature_w_per_m_k": {"100 K": 0.416, "150 K": 0.579, "200 K": 0.7, "250 K": 0.787, "300 K": 0.847, "400 K": 0.922, "500 K": 0.963, "600 K": 0.987}}, "dielectric_response": {"method": "Perturbation theory in r²SCAN+rVV10 by our DFT code, on a shifted 2×2×2 mesh, with the ions' part from the harmonic modes at Γ. One soft mode can dominate that part in a cell.", "known_error": "These weren't themselves checked against measurements. In 356 oxide cells both constants were a median 2% above those of a method in VASP, whose static constant erred by about 25% against measured oxides. That one was 1.6 to 1.8 times too high for five of nine films with much La or Zr, and only 0.4 to 0.6 of the four highest measured constants, those of Nb₂O₅, SrTa₂O₆, LaLuO₃ and a bismuth borate.", "electronic_dielectric_constant": 4.0, "static_dielectric_constant": 20.9, "mean_born_charges_e": {"Hf": 4.68, "Mg": 2.12, "N": -2.9, "O": -2.34, "Sr": 2.59}}, "run_times": ["r²SCAN+rVV10 relaxation, perturbation theory with a field and Allen–Feldman sums in our DFT code (100 atoms): 773 s on 16 vCPUs (AMD EPYC)."]}